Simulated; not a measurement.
{"title": "The residual resistivity of WSi2 (C11b) with a long-range order of 0.90", "composition, at.%": {"W": 33.3, "Si": 66.7}, "the perfect crystal": "WSi2 (C11b), I4/mmm (139)", "series": ["The residual resistivity of WSi2 (C11b) as it loses its order", "The residual resistivity of silicides with a long-range order of about 0.9"], "method": "The Kubo–Greenwood formula, summed by our own script on the levels and velocities of plane-wave PAW DFT in VASP 6.6.1, in r²SCAN, PBEsol and LDA, all on structures that PBEsol relaxed at 400 eV on 2×2×2 k-points. Each method has one self-consistent run on each cell, on 8 other inequivalent k-points, at 400 eV, with a Gaussian smearing of 0.1 eV and the PBE PAW datasets Si and W. The runs have no spin, and no moments were tried. A periodic cell conducts perfectly by itself, so each one's conductivity, as a mean over directions, was summed with an added scattering rate η of 0.1 to 0.5 eV (a Lorentzian's half width), and fitted to 1/(ρ + aη) + cη. The result is the cells' mean ρ, and the extrapolation is our own. The atoms are at rest, so it leaves out phonons, as well as grain boundaries, surfaces, spin–orbit coupling and localisation beyond the cell.", "structures found by": "Three supercells of different shapes each had 63 W and 126 Si sites. In each, 4 random atoms of each element swapped places. The long-range order is 1 less the shares of each element's sites that hold the other, so that 0 is random. Each cell was shaken and relaxed on the learned potential PET-MAD, and PBEsol then relaxed its atoms and its cell. The disorder is frozen in, and wasn't annealed. We didn't calculate whether the crystal would hold so much, or would hold it in this form, so a real film may instead have other defects, clusters or a second phase.", "our tests": "We compared about 680 of our results with about 3 defects for each 100 sites, in PBEsol, with the dilute limit by another method and program, which they needn't match exactly. In hosts with ample carriers, about 530 defects with no spin gave a median of 0.99 times that limit, with four fifths between 0.78 and 1.22 times, and all between 0.3 and 2.5. Another 70 weak scatterers, whose limit is under 5 µΩ·cm, gave 0.8 to 2.3 times, and 34 that were run with spin 0.2 to 1.9. In semimetals and other hosts with few carriers, 46 gave 0.1 to 3.3 times. That leaves out the cases that we call unresolved and ten whose guests lay in another place, and no larger amount was compared. The functionals share these errors, so their spread is no bound on them.", "lab check": "This method narrowly passed its lab check on crystals. r²SCAN (or PBEsol, for three with moments) was off by a factor of 1.32 on average, where our limit for passing is 1.35, against the measured residual resistivities of 21 crystals with 2 to 26% of vacancies or solutes. It gave 0.6 to 1.3 times the measured value, but 3.5 times for one nitride whose perfect crystal is unstable. It put in the right order all ten pairs that differ only in amount, and whose measured values differ by over 20%. None had interstitials or exchanged atoms, and none was of NiAl, TiN, Ru, Mo, Rh or Ir.", "doubts": ["Spin–orbit coupling, which these values lack, raised the resistivity of a lone defect of their sort by 29% in our other runs.", "Some of these results are doubtful; see the notes after them."], "results": {"r²SCAN": {"the residual resistivity, in µΩ·cm": 402, "the same from each cell alone, µΩ·cm": [394, 353, 459], "the same from η of 0.2 to 0.6 eV, µΩ·cm": 402, "the same for the perfect crystal, which should give zero, µΩ·cm": 1.3, "states at the Fermi level, per eV and atom": 0.2, "the perfect crystal's states there": 0.069, "energy over the perfect crystal, eV per atom": 0.164}, "PBEsol": {"the residual resistivity, in µΩ·cm": 362, "the same from each cell alone, µΩ·cm": [339, 334, 413], "the same from η of 0.2 to 0.6 eV, µΩ·cm": 361, "the same for the perfect crystal, which should give zero, µΩ·cm": 1.2, "states at the Fermi level, per eV and atom": 0.23, "the perfect crystal's states there": 0.073, "energy over the perfect crystal, eV per atom": 0.151}, "LDA": {"the residual resistivity, in µΩ·cm": 357, "the same from each cell alone, µΩ·cm": [330, 333, 408], "the same from η of 0.2 to 0.6 eV, µΩ·cm": 356, "the same for the perfect crystal, which should give zero, µΩ·cm": 1.2, "states at the Fermi level, per eV and atom": 0.23, "the perfect crystal's states there": 0.074, "energy over the perfect crystal, eV per atom": 0.152}}, "the methods' range, as % of their mean": 12, "each element's rough share of the states at the Fermi level within the atoms' spheres, in r²SCAN, %": {"W": 76, "Si": 24}, "the relaxed cells, in PBEsol": {"density, g/cm³": 9.8, "the perfect crystal's density, g/cm³": 9.95, "swelling over the perfect crystal with as many sites, % by volume (unsure by 0.5 points or more)": 1.5, "the largest principal strain of any cell against the perfect crystal, at equal volumes, % (unsure by up to 2 points)": 0.3, "rms move of the atoms from their sites, Å": 0.12, "shortest and typical distance from an atom of the first element to the nearest of the second, Å": {"W–W": [2.52, 3.16], "W–Si": [2.39, 2.58], "Si–Si": [2.33, 2.59]}}, "the first cell": {"vectors, Å": [[-11.256, 4.805, 3.941], [6.432, 9.639, 7.848], [1.63, 8.043, -11.803]], "atoms, Å": [["Si", 1.65, 8.06, -9.18], ["Si", 1.64, 8.05, -6.59], ["Si", -1.51, 11.21, -9.2], ["Si", -1.6, 11.33, -6.58], ["Si", -1.54, 4.91, -1.21], ["Si", -1.58, 4.83, 1.32], ["Si", 0.03, 6.47, -5.31], ["Si", 0.14, 6.57, -2.58], ["Si", 1.64, 11.23, -9.18], ["Si", 1.63, 11.25, -6.57], ["Si", 1.59, 4.82, -1.3], ["Si", 1.59, 4.8, 1.32], ["Si", -6.4, 12.88, -5.24], ["Si", -6.41, 12.85, -2.63], ["Si", -6.47, 6.51, 2.6], ["Si", -6.34, 6.41, 5.23], ["Si", -4.82, 8.03, -1.29], ["Si", -4.83, 8.05, 1.3], ["Si", -3.17, 9.64, -5.23], ["Si", -3.2, 9.63, -2.62], ["Si", -3.5, 12.57, -8.08], ["Si", -3.25, 12.79, -5.03], ["Si", -3.21, 12.85, -2.58], ["Si", -3.19, 6.46, 2.66], ["Si", -1.6, 8.02, -1.29], ["Si", -1.62, 8.02, 1.33], ["Si", 0.01, 9.66, -5.25], ["Si", 0.03, 9.57, -2.61], ["Si", 0.01, 12.92, -5.25], ["Si", 0.02, 12.84, -2.64], ["Si", 0.0, 6.43, 2.63], ["Si", -0.02, 6.43, 5.24], ["Si", 1.57, 8.01, 1.31], ["Si", 3.24, 9.66, -5.29], ["Si", 3.28, 9.67, -2.84], ["Si", 3.22, 12.87, -5.24], ["Si", 3.19, 12.86, -2.62], ["Si", 3.2, 6.38, 2.65], ["Si", 4.84, 14.46, -6.57], ["Si", -8.01, 11.26, -1.32], ["Si", -8.09, 11.24, 1.3], ["Si", -6.39, 16.05, -5.23], ["Si", -6.41, 16.07, -2.62], ["Si", -6.46, 9.63, 2.61], ["Si", -6.43, 9.61, 5.26], ["Si", -4.81, 11.22, -1.31], ["Si", -4.83, 11.23, 1.3], ["Si", -3.14, 16.04, -5.25], ["Si", -3.19, 16.06, -2.62], ["Si", -3.21, 9.64, 2.62], ["Si", -3.21, 9.63, 5.23], ["Si", -1.64, 11.23, -1.29], ["Si", -1.66, 11.23, 1.3], ["Si", -0.09, 15.98, -5.29], ["Si", 0.0, 16.09, -2.67], ["Si", -0.04, 9.61, 2.65], ["Si", -0.01, 9.62, 5.25], ["Si", 1.72, 10.98, -1.33], ["Si", 1.66, 11.09, 1.37], ["Si", 3.22, 16.06, -5.24], ["Si", 3.23, 16.07, -2.65], ["Si", 3.66, 9.91, 0.16], ["Si", 3.19, 9.62, 2.67], ["Si", 3.2, 9.64, 5.24], ["Si", 4.92, 11.4, -1.3], ["Si", 4.92, 11.6, 1.31], ["Si", 6.45, 16.06, -5.25], ["Si", 6.46, 16.08, -2.66], ["Si", -6.59, 12.76, 2.57], ["Si", -6.5, 12.71, 5.29], ["Si", -4.81, 14.47, -1.3], ["Si", -4.79, 14.46, 1.29], ["Si", -4.8, 17.68, -1.31], ["Si", -4.76, 17.7, 1.28], ["Si", -4.82, 11.22, 6.56], ["Si", -4.83, 11.23, 9.15], ["Si", -3.18, 12.86, 2.62], ["Si", -3.18, 12.84, 5.21], ["Si", -1.58, 14.47, -1.28], ["Si", -1.56, 14.45, 1.25], ["Si", -1.62, 17.66, -1.33], ["Si", -1.62, 17.66, 1.3], ["Si", -1.61, 11.23, 6.54], ["Si", -1.66, 11.2, 9.12], ["Si", 0.25, 12.59, -0.01], ["Si", 0.01, 12.82, 2.63], ["Si", 0.01, 12.83, 5.24], ["Si", 1.57, 14.55, -1.35], ["Si", 1.65, 14.58, 1.31], ["Si", 1.61, 17.68, -1.34], ["Si", 1.63, 17.69, 1.3], ["Si", 1.66, 11.29, 6.53], ["Si", 1.61, 11.22, 9.13], ["Si", 3.15, 12.86, 2.68], ["Si", 4.85, 14.46, -1.31], ["Si", 4.86, 17.69, -1.33], ["Si", -1.57, 8.04, -6.58], ["Si", 4.81, 11.21, 6.56], ["Si", -1.59, 1.6, 1.3], ["Si", 6.56, 12.94, 2.6], ["Si", -0.03, 3.22, -2.63], ["Si", -5.04, 14.11, 3.85], ["Si", -4.82, 14.43, 6.53], ["Si", -4.82, 14.43, 9.14], ["Si", -3.17, 16.03, 2.64], ["Si", -3.19, 16.04, 5.17], ["Si", -3.22, 12.84, 10.47], ["Si", -8.0, 11.25, -6.57], ["Si", -1.6, 14.46, 6.54], ["Si", -8.05, 4.83, 1.29], ["Si", -0.01, 16.11, 2.61], ["Si", 0.0, 16.09, 5.23], ["Si", -4.95, 11.1, -9.26], ["Si", -4.89, 11.15, -6.52], ["Si", -4.83, 4.79, -1.29], ["Si", -4.84, 4.81, 1.27], ["Si", -3.17, 6.46, -5.26], ["Si", -3.22, 6.41, -2.61], ["Si", -3.15, 19.32, 2.58], ["Si", -9.59, 9.69, -2.62], ["Si", -9.65, 6.42, 2.63], ["Si", -9.63, 6.42, 5.23], ["Si", -8.04, 8.02, -1.3], ["Si", -8.05, 8.03, 1.3], ["Si", -6.43, 9.62, -5.22], ["Si", -6.42, 9.63, -2.62], ["W", -11.22, 4.81, 3.93], ["W", -3.19, 3.22, 0.02], ["W", -1.49, 4.96, -4.0], ["W", 0.05, 6.46, -7.9], ["W", 0.02, 3.19, 0.01], ["W", 1.63, 4.84, -3.92], ["W", -7.98, 4.8, 3.92], ["W", -6.44, 6.43, 0.01], ["W", -4.8, 8.03, -3.92], ["W", -3.21, 9.7, -7.87], ["W", -3.24, 6.44, 0.06], ["W", -2.06, 13.98, -6.72], ["W", -1.6, 8.03, -3.93], ["W", 0.03, 9.65, -7.87], ["W", -1.53, 4.8, 3.89], ["W", 0.0, 6.44, 0.01], ["W", 1.66, 8.06, -3.99], ["W", 2.1, 8.46, -1.13], ["W", -8.01, 14.46, -3.95], ["W", 3.23, 12.86, -7.86], ["W", -8.05, 11.13, 4.0], ["W", -8.0, 11.26, -3.95], ["W", -8.04, 8.01, 3.94], ["W", -6.44, 9.64, -0.01], ["W", -4.81, 11.22, -3.94], ["W", -4.84, 8.13, 3.89], ["W", -3.22, 9.63, 0.0], ["W", -1.57, 11.21, -3.87], ["W", -1.6, 8.04, 3.94], ["W", -0.08, 9.65, 0.05], ["W", 1.59, 11.28, -3.98], ["W", 1.61, 8.02, 3.92], ["W", 4.85, 11.27, -3.92], ["W", -6.43, 12.81, 7.86], ["W", -6.36, 12.82, -0.04], ["W", -4.83, 14.48, -3.9], ["W", -4.8, 17.65, -3.92], ["W", -4.84, 11.26, 3.92], ["W", -3.21, 12.85, 0.01], ["W", -1.61, 14.45, -3.88], ["W", -3.23, 9.64, 7.85], ["W", -1.62, 11.25, 3.91], ["W", 1.61, 14.48, -3.93], ["W", -0.01, 9.64, 7.85], ["W", 1.58, 11.23, 3.95], ["W", 2.88, 12.84, -0.03], ["W", 3.49, 13.04, 5.2], ["W", 4.83, 14.46, -3.93], ["W", 4.73, 14.24, 1.27], ["W", 4.85, 17.66, -3.94], ["W", 4.82, 11.17, 3.89], ["W", -4.64, 17.72, 3.88], ["W", -3.2, 16.08, -0.01], ["W", -3.21, 12.84, 7.83], ["W", -1.57, 14.46, 3.91], ["W", 0.01, 16.11, -0.02], ["W", -0.03, 12.84, 7.86], ["W", 1.53, 14.48, 3.92], ["W", 3.23, 16.13, -0.04], ["W", -3.18, 19.3, -0.03], ["W", -3.23, 16.05, 7.84], ["W", -1.57, 17.7, 3.92], ["W", 0.0, 19.26, -0.02]]}, "notes_on_the_results": {"doubts": ["Above about 300 µΩ·cm, localisation and the functionals' too small gaps matter, so the true value may be far higher.", "The perfect crystal has few or slow carriers, which so few k-points sample poorly, so with few or weak defects the value may be off severalfold."]}, "run_times": ["relaxations with the learned potential PET-MAD, and not DFT, 4 runs (189 atoms): 39 to 51 s each on 4 vCPUs (AMD EPYC).", "PBEsol relaxation, in VASP, 4 runs (189 atoms): 219 to 2,421 s each on 32 vCPUs (AMD EPYC).", "r²SCAN single point with optical matrix elements, in VASP, 6 runs (189 atoms): 702 to 1,985 s each on 32 vCPUs (AMD EPYC, Intel Xeon).", "PBEsol single point with optical matrix elements, in VASP, 6 runs (189 atoms): 388 to 1,010 s each on 32 vCPUs (AMD EPYC, Intel Xeon).", "LDA single point with optical matrix elements, in VASP, 6 runs (189 atoms): 657 to 1,105 s each on 32 vCPUs (AMD EPYC, Intel Xeon)."]}